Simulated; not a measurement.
{"formula": "TaSn2", "space_group": "Fddd", "property": "shifts of the vibrations at Γ with pressure", "method": {"name": "harmonic modes at Γ, from force constants by perturbation theory in r²SCAN, in cells with 2% less and more volume, with the shape and atoms relaxed", "program": "The DFT code, with our own scripts for the modes and their slopes", "known_error": "In our only test on a metal, Sb, the slope was nearly twice the measured one, while in 14 insulators without moments, half of 62 measured slopes, all under 10 cm⁻¹ per GPa, were met within 0.4."}, "notes": ["A Grüneisen parameter is −d ln ν/d ln V, and a slope is that times the frequency over the bulk modulus, both at zero pressure and 0 K.", "Under 50 cm⁻¹ neither a Grüneisen parameter nor a slope counts as a value, since a small error in the forces can change them much.", "In our tests, two codes' Grüneisen parameters differed by up to 0.15 for lines above 170 cm⁻¹, and mostly by up to 0.4 for those from 90 to 150, and none under 90 was compared. For a line near 90 cm⁻¹ that pressure softens fast, they were −5.9 and −4.4.", "In our tests on 20 non-magnetic metals in r²SCAN, 1.5 times the k-points along each axis changed the highest line's Grüneisen parameter by 3% or less in 18, and by 10 and 14% in the other two.", "The k-points can move a metal's low modes far: in our tests a denser mesh raised one by half in one metal, and made a large imaginary one real in another.", "The values leave out spin–orbit coupling.", "The remaining notes are on the crystal's structure and ground state.", "r²SCAN puts grey tin, the reference for Sn, about 0.1 eV per atom too far below white tin, the metal (against the real difference in Mehl et al., arXiv:2010.07168). So a metal's formation energy can be about 0.1 eV too high for each Sn atom, as our fit to measured intermetallics also finds, with a wide scatter. That changes its energy above the hull only where elemental Sn is a competing phase."], "caution": "Some of these results are doubtful; see the notes after them.", "values": {"highest_mode_slope_cm-1_per_GPa": 3.5, "highest_mode_gruneisen_parameter": 1.86, "least_gruneisen_parameter_of_modes_from_50_cm-1": 0.8, "modes": [{"frequency_cm-1": 37, "symmetry": "Au", "allowed_in": "neither Raman nor infrared", "gruneisen_parameter": null, "slope_cm-1_per_GPa": null, "kinetic_energy_and_motion": "Sn 99%"}, {"frequency_cm-1": 59, "symmetry": "B3u", "allowed_in": "infrared", "gruneisen_parameter": 1.6, "slope_cm-1_per_GPa": 0.8, "kinetic_energy_and_motion": "Sn 62%, Ta 38%"}, {"frequency_cm-1": 66, "symmetry": "B2u", "allowed_in": "infrared", "gruneisen_parameter": 1.2, "slope_cm-1_per_GPa": 0.7, "kinetic_energy_and_motion": "Sn 55%, Ta 45%"}, {"frequency_cm-1": 67, "symmetry": "B3g", "allowed_in": "Raman", "gruneisen_parameter": 1.2, "slope_cm-1_per_GPa": 0.7, "kinetic_energy_and_motion": "Sn 100%"}, {"frequency_cm-1": 75, "symmetry": "B3u", "allowed_in": "infrared", "gruneisen_parameter": 0.8, "slope_cm-1_per_GPa": 0.6, "kinetic_energy_and_motion": "Sn 87%"}, {"frequency_cm-1": 75, "symmetry": "B2g", "allowed_in": "Raman", "gruneisen_parameter": 2.2, "slope_cm-1_per_GPa": 1.5, "kinetic_energy_and_motion": "Sn 100%"}, {"frequency_cm-1": 86, "symmetry": "B1g", "allowed_in": "Raman", "gruneisen_parameter": 1.4, "slope_cm-1_per_GPa": 1.1, "kinetic_energy_and_motion": "Sn 100%"}, {"frequency_cm-1": 87, "symmetry": "B2u", "allowed_in": "infrared", "gruneisen_parameter": 2.0, "slope_cm-1_per_GPa": 1.6, "kinetic_energy_and_motion": "Sn 89%"}, {"frequency_cm-1": 89, "symmetry": "B2g", "allowed_in": "Raman", "gruneisen_parameter": 1.0, "slope_cm-1_per_GPa": 0.8, "kinetic_energy_and_motion": "Sn 85%, Ta 15%"}, {"frequency_cm-1": 91, "symmetry": "B3g", "allowed_in": "Raman", "gruneisen_parameter": 0.8, "slope_cm-1_per_GPa": 0.6, "kinetic_energy_and_motion": "Sn 84%, Ta 16%"}, {"frequency_cm-1": 93, "symmetry": "B1u", "allowed_in": "infrared", "gruneisen_parameter": 1.1, "slope_cm-1_per_GPa": 1.0, "kinetic_energy_and_motion": "Sn 81%, Ta 19%"}, {"frequency_cm-1": 103, "symmetry": "Ag", "allowed_in": "Raman", "gruneisen_parameter": 1.1, "slope_cm-1_per_GPa": 1.0, "kinetic_energy_and_motion": "Sn 88%"}, {"frequency_cm-1": 106, "symmetry": "B3u", "allowed_in": "infrared", "gruneisen_parameter": 2.2, "slope_cm-1_per_GPa": 2.1, "kinetic_energy_and_motion": "Ta 60%, Sn 40%"}, {"frequency_cm-1": 107, "symmetry": "B1u", "allowed_in": "infrared", "gruneisen_parameter": 1.9, "slope_cm-1_per_GPa": 1.8, "kinetic_energy_and_motion": "Sn 98%"}, {"frequency_cm-1": 108, "symmetry": "Ag", "allowed_in": "Raman", "gruneisen_parameter": 2.7, "slope_cm-1_per_GPa": 2.7, "kinetic_energy_and_motion": "Sn 100%"}, {"frequency_cm-1": 109, "symmetry": "B2u", "allowed_in": "infrared", "gruneisen_parameter": 2.2, "slope_cm-1_per_GPa": 2.2, "kinetic_energy_and_motion": "Ta 57%, Sn 43%"}, {"frequency_cm-1": 111, "symmetry": "B1g", "allowed_in": "Raman", "gruneisen_parameter": 1.3, "slope_cm-1_per_GPa": 1.3, "kinetic_energy_and_motion": "Sn 94%"}, {"frequency_cm-1": 117, "symmetry": "Au", "allowed_in": "neither Raman nor infrared", "gruneisen_parameter": 1.7, "slope_cm-1_per_GPa": 1.7, "kinetic_energy_and_motion": "Sn 93%"}, {"frequency_cm-1": 123, "symmetry": "B1g", "allowed_in": "Raman", "gruneisen_parameter": 2.3, "slope_cm-1_per_GPa": 2.5, "kinetic_energy_and_motion": "Ta 80%, Sn 20%"}, {"frequency_cm-1": 133, "symmetry": "Au", "allowed_in": "neither Raman nor infrared", "gruneisen_parameter": 1.9, "slope_cm-1_per_GPa": 2.3, "kinetic_energy_and_motion": "Ta 92%"}, {"frequency_cm-1": 135, "symmetry": "B3g", "allowed_in": "Raman", "gruneisen_parameter": 1.7, "slope_cm-1_per_GPa": 2.1, "kinetic_energy_and_motion": "Sn 55%, Ta 45%"}, {"frequency_cm-1": 140, "symmetry": "B2g", "allowed_in": "Raman", "gruneisen_parameter": 1.7, "slope_cm-1_per_GPa": 2.1, "kinetic_energy_and_motion": "Sn 70%, Ta 30%"}, {"frequency_cm-1": 148, "symmetry": "B3g", "allowed_in": "Raman", "gruneisen_parameter": 2.0, "slope_cm-1_per_GPa": 2.6, "kinetic_energy_and_motion": "Sn 87%"}, {"frequency_cm-1": 154, "symmetry": "Ag", "allowed_in": "Raman", "gruneisen_parameter": 2.0, "slope_cm-1_per_GPa": 2.8, "kinetic_energy_and_motion": "Ta 88%"}, {"frequency_cm-1": 166, "symmetry": "B3u", "allowed_in": "infrared", "gruneisen_parameter": 1.8, "slope_cm-1_per_GPa": 2.8, "kinetic_energy_and_motion": "Sn 93%"}, {"frequency_cm-1": 168, "symmetry": "B2g", "allowed_in": "Raman", "gruneisen_parameter": 1.9, "slope_cm-1_per_GPa": 2.9, "kinetic_energy_and_motion": "Ta 86%"}, {"frequency_cm-1": 172, "symmetry": "B3g", "allowed_in": "Raman", "gruneisen_parameter": 1.52, "slope_cm-1_per_GPa": 2.4, "kinetic_energy_and_motion": "Ta 77%, Sn 23%"}, {"frequency_cm-1": 178, "symmetry": "B2u", "allowed_in": "infrared", "gruneisen_parameter": 2.03, "slope_cm-1_per_GPa": 3.3, "kinetic_energy_and_motion": "Sn 57%, Ta 43%"}, {"frequency_cm-1": 181, "symmetry": "B3u", "allowed_in": "infrared", "gruneisen_parameter": 2.04, "slope_cm-1_per_GPa": 3.3, "kinetic_energy_and_motion": "Sn 61%, Ta 39%"}, {"frequency_cm-1": 183, "symmetry": "B1g", "allowed_in": "Raman", "gruneisen_parameter": 1.72, "slope_cm-1_per_GPa": 2.8, "kinetic_energy_and_motion": "Sn 87%"}, {"frequency_cm-1": 185, "symmetry": "B2g", "allowed_in": "Raman", "gruneisen_parameter": 2.02, "slope_cm-1_per_GPa": 3.4, "kinetic_energy_and_motion": "Ta 69%, Sn 31%"}, {"frequency_cm-1": 202, "symmetry": "B3g", "allowed_in": "Raman", "gruneisen_parameter": 2.15, "slope_cm-1_per_GPa": 3.9, "kinetic_energy_and_motion": "Sn 52%, Ta 48%"}, {"frequency_cm-1": 208, "symmetry": "B1u", "allowed_in": "infrared", "gruneisen_parameter": 1.86, "slope_cm-1_per_GPa": 3.5, "kinetic_energy_and_motion": "Sn 64%, Ta 36%"}], "bulk_modulus_GPa": 111, "percent_change_of_axes_for_1_percent_of_volume": {"a": 0.37, "b": 0.29, "c": 0.34}}, "structure": {"origin_choice": 2, "cell": {"a": 5.681, "b": 9.808, "c": 19.258}, "sites": [["Ta", "16g", 0.125, 0.125, 0.2525], ["Sn", "16f", 0.125, 0.2929, 0.125], ["Sn", "16g", 0.125, 0.125, 0.5437]], "relaxed_in": "r²SCAN", "starting_structure": "a measured one from the Crystallography Open Database"}, "ground_state": {"method": "r²SCAN", "program": "dft", "energy_above_hull_meV_per_atom": 47, "magnetic_order": "none"}, "notes_on_the_results": {"notes": ["In frozen waves, with the same functional and other k-points, the mode nearest to the one at 37 cm⁻¹ lies at 51, so that frequency is doubtful.", "If it's really a metal, free electrons largely hide the infrared lines.", "A separate calculation of its harmonic spectrum, by frozen waves, found no imaginary mode at its own wavevectors."]}, "run_times": {"this_property": ["r²SCAN relaxation in a fixed cell, 6 runs (12 atoms, 324 k-points): from 30 s to 41 s (both of those: 3 steps) on 16 vCPUs (Intel Xeon), summing to 3.5 min.", "r²SCAN DFPT Γ-point phonons with their ground state, 3 runs (12 atoms, 324 k-points): 15 to 39 min each on 16 vCPUs, summing to 78 min.", "Together these used 22 vCPU-hours."]}}